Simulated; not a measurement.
{"material": "amorphous Nb₆₁Si₂₆Zr₁₃ oxide", "family": "optical oxide films and glasses", "design": {"base": "Nb", "second": "Si", "second_percent": 26, "third": "Zr", "third_percent": 13, "fourth": null, "fourth_percent": 0}, "nominal_atomic_percent": {"Nb": 18.46, "O": 69.74, "Si": 7.87, "Zr": 3.93}, "method": "One cell of this glass, which learned potentials quenched from the melt and DFT then relaxed. One cell's values scatter about the glass's. Springs kept the hot anions from pairing. So fast a quench leaves more disorder than a real glass has, and the composition may really crystallise or unmix. VASP then calculated the cells in r²SCAN+rVV10 at one k-point, without spin. A learned potential proposes how the ions follow a strain or a field, and directions in which it slides are pinned. That can leave one cell's modulus a fifth too high. The moduli are Voigt's averages, an upper bound. Neighbours are counted within 1.32 times the cation's usual distance to its three nearest anions, and their means are over the cations. The mean bond length averages each kind of bond's median. The formation energy is from the elements' crystals and molecules, with no correction. The electrons' responses are plain r²SCAN's. The spectrum is of independent electrons on a finer mesh, with the empty bands raised by HSE06's shift. Tauc's line is fitted where α is 30,000 to 200,000 per cm, and no gap is given where it ends well below the cells' lowest transitions. The index is at 633 nm, from ε∞ in a finite field, with that spectrum's dispersion.", "check_against_measurements": {"summary": "Against measurements on dense films and bulk glasses of oxides and oxynitrides, this method's mean error, and its root-mean-square error in a change, were: density 1% low and 5% (45 cases); Young's modulus 18% low and 21% (29 cases); index 1% high and 3% (34 cases); dielectric constant κ 3% low and 37% (76 cases); Tauc gap 13% low and 23% (31 cases, and 1 with no value). Over amorphous materials of all sorts, they were 1% high and 2% for 50 bond lengths, and 1% high and 13% for 53 coordination numbers. No formation energy or thermal conductivity was compared.", "properties": {"density": {"bar": "met", "least_change_taken_as_resolved": "12%"}, "Young's modulus": {"bar": "missed, with an error in a change of 21% (23% among films), against a bar of 11% and 64% for predicting no change", "least_change_taken_as_resolved": "26%"}, "refractive index": {"bar": "missed, with an error in a change of 4.1% among films, against a bar of 3.5% and 19% for predicting no change", "least_change_taken_as_resolved": "7%"}, "dielectric constant κ": {"bar": "missed, with an error in a change of 37% (45% among films), against a bar of 15% and 90% for predicting no change", "least_change_taken_as_resolved": "57%"}, "Tauc gap": {"bar": "missed, with an error in a change of 23%, against a bar of 9% and 39% for predicting no change", "least_change_taken_as_resolved": "26%"}, "mean bond length": {"bar": "missed, with an error in a change of 2.7% among films, against a bar of 2% and 22% for predicting no change", "least_change_taken_as_resolved": "4%"}, "mean coordination number": {"bar": "missed, with an error in a change of 13% (15% among films), against a bar of 10% and 69% for predicting no change", "least_change_taken_as_resolved": "17%"}}}, "atoms_in_the_cell": {"Nb": 20, "O": 72, "Si": 8, "Zr": 3}, "density_g_per_cm3": 3.687, "youngs_modulus_gpa": 67.001, "mean_coordination": 5.129, "mean_bond_length_angstrom": 1.896, "formation_energy_ev_per_atom": -2.918, "bulk_modulus_gpa": 52.845, "shear_modulus_gpa": 25.996, "failures": [], "structure_from_the_learned_potential": {"cubic_cell_side_angstrom": 11.654, "positions_angstrom": {"Nb": [[0.016, 2.581, 9.489], [7.953, 11.487, 5.145], [4.851, 5.404, 6.002], [0.351, 0.554, 0.879], [2.944, 7.657, 5.097], [9.451, 7.847, 4.186], [6.818, 2.629, 3.847], [5.352, 7.446, 8.398], [0.824, 1.017, 4.302], [8.483, 6.125, 6.648], [8.259, 3.51, 8.508], [7.711, 3.384, 0.433], [5.091, 4.584, 9.92], [9.03, 7.594, 9.175], [4.756, 10.779, 4.042], [11.407, 10.029, 5.879], [1.65, 4.588, 7.029], [5.306, 1.144, 10.62], [3.023, 9.423, 9.596], [9.663, 9.623, 1.348]], "O": [[1.783, 10.158, 1.651], [10.989, 10.653, 0.041], [3.367, 3.961, 6.307], [8.229, 3.729, 4.062], [9.007, 8.383, 0.353], [0.182, 4.226, 6.088], [11.076, 8.372, 5.103], [4.01, 10.81, 2.353], [1.099, 11.594, 6.21], [8.556, 3.596, 10.395], [11.254, 9.81, 7.632], [3.1, 7.5, 9.32], [10.276, 6.647, 10.23], [8.649, 4.753, 1.283], [4.251, 9.103, 4.532], [6.676, 5.709, 6.078], [6.415, 3.861, 8.704], [1.182, 1.289, 2.498], [4.855, 9.167, 8.865], [6.598, 10.479, 4.219], [1.172, 9.346, 9.804], [3.645, 11.44, 5.658], [4.534, 7.427, 6.571], [8.913, 9.357, 3.222], [11.29, 8.829, 2.244], [3.243, 5.047, 10.289], [5.201, 1.167, 4.137], [8.052, 0.871, 3.282], [5.869, 0.074, 9.156], [2.056, 9.248, 6.171], [7.214, 7.694, 8.174], [5.46, 3.621, 4.947], [8.46, 5.566, 8.547], [10.973, 1.939, 4.73], [9.405, 9.377, 9.5], [7.102, 11.139, 6.838], [9.78, 7.451, 7.544], [7.654, 1.575, 5.508], [9.782, 10.938, 5.5], [10.47, 0.22, 2.24], [4.097, 6.23, 4.456], [4.447, 0.21, 0.282], [11.048, 5.754, 0.939], [5.601, 6.485, 10.006], [11.552, 1.941, 11.507], [7.744, 1.674, 8.211], [2.834, 10.802, 8.192], [2.051, 0.268, 0.114], [6.505, 2.95, 2.098], [2.22, 2.003, 4.917], [1.163, 6.571, 10.929], [1.873, 8.194, 3.594], [4.615, 5.493, 7.949], [11.591, 0.64, 9.287], [9.798, 5.921, 5.281], [8.128, 7.786, 5.441], [3.454, 9.706, 11.371], [6.089, 4.335, 11.46], [1.998, 6.336, 6.011], [1.376, 5.744, 8.486], [10.214, 2.871, 8.489], [10.655, 4.386, 3.118], [9.347, 6.655, 2.767], [0.701, 10.577, 3.986], [4.407, 2.658, 10.077], [11.582, 4.294, 10.415], [1.41, 3.057, 8.306], [8.376, 11.057, 1.077], [8.944, 2.084, 1.155], [5.281, 1.509, 7.118], [8.774, 4.089, 6.641], [6.844, 1.698, 11.333]], "Si": [[3.159, 10.894, 0.871], [6.514, 0.693, 7.792], [2.491, 10.76, 6.614], [1.024, 9.377, 2.837], [2.233, 6.189, 9.794], [11.397, 5.775, 11.035], [8.926, 0.681, 1.916], [9.956, 5.342, 2.032]], "Zr": [[4.169, 2.074, 5.617], [10.106, 3.857, 4.938], [11.172, 10.409, 9.625]]}}, "structure_relaxed_by_dft": {"cubic_cell_side_angstrom": 11.647, "positions_angstrom": {"Nb": [[0.025, 2.585, 9.477], [7.962, 11.488, 5.135], [4.829, 5.379, 5.983], [0.36, 0.564, 0.871], [2.951, 7.665, 5.096], [9.434, 7.841, 4.206], [6.814, 2.63, 3.846], [5.333, 7.449, 8.378], [0.793, 1.004, 4.285], [8.454, 6.127, 6.657], [8.276, 3.491, 8.501], [7.706, 3.377, 0.434], [5.095, 4.581, 9.886], [9.013, 7.592, 9.179], [4.768, 10.777, 4.044], [11.396, 10.01, 5.897], [1.637, 4.588, 7.018], [5.31, 1.136, 10.611], [3.027, 9.424, 9.605], [9.666, 9.605, 1.349]], "O": [[1.789, 10.169, 1.662], [10.981, 10.663, 0.051], [3.35, 3.94, 6.291], [8.193, 3.766, 4.064], [8.998, 8.359, 0.362], [0.154, 4.224, 6.094], [11.074, 8.363, 5.084], [4.013, 10.82, 2.36], [1.091, 11.567, 6.219], [8.568, 3.58, 10.388], [11.286, 9.759, 7.651], [3.089, 7.51, 9.305], [10.275, 6.66, 10.229], [8.636, 4.756, 1.287], [4.258, 9.099, 4.53], [6.651, 5.701, 6.094], [6.424, 3.886, 8.675], [1.202, 1.281, 2.494], [4.861, 9.166, 8.863], [6.608, 10.484, 4.193], [1.183, 9.361, 9.84], [3.641, 11.428, 5.653], [4.492, 7.439, 6.577], [8.943, 9.369, 3.24], [11.301, 8.822, 2.218], [3.239, 5.047, 10.247], [5.209, 1.167, 4.147], [8.043, 0.883, 3.279], [5.856, 0.058, 9.148], [2.082, 9.226, 6.183], [7.212, 7.66, 8.154], [5.439, 3.612, 4.948], [8.491, 5.553, 8.542], [10.933, 1.928, 4.732], [9.392, 9.374, 9.505], [7.082, 11.136, 6.811], [9.763, 7.472, 7.544], [7.686, 1.589, 5.512], [9.786, 10.934, 5.524], [10.486, 0.238, 2.273], [4.13, 6.236, 4.445], [4.435, 0.231, 0.291], [11.047, 5.725, 0.94], [5.589, 6.483, 9.985], [11.548, 1.958, 11.498], [7.736, 1.661, 8.223], [2.839, 10.807, 8.199], [2.047, 0.253, 0.089], [6.508, 2.955, 2.09], [2.186, 1.976, 4.929], [1.164, 6.569, 10.919], [1.881, 8.198, 3.596], [4.566, 5.488, 7.932], [11.578, 0.641, 9.281], [9.772, 5.931, 5.29], [8.105, 7.796, 5.456], [3.475, 9.685, 11.384], [6.099, 4.329, 11.429], [2.023, 6.301, 5.984], [1.354, 5.759, 8.46], [10.225, 2.866, 8.447], [10.63, 4.373, 3.133], [9.368, 6.665, 2.769], [0.704, 10.559, 3.998], [4.422, 2.647, 10.055], [11.568, 4.305, 10.374], [1.421, 3.062, 8.297], [8.395, 11.052, 1.085], [8.955, 2.086, 1.152], [5.281, 1.515, 7.108], [8.742, 4.085, 6.634], [6.852, 1.692, 11.325]], "Si": [[3.165, 10.886, 0.874], [6.502, 0.685, 7.784], [2.491, 10.751, 6.619], [1.027, 9.378, 2.84], [2.222, 6.191, 9.768], [11.388, 5.777, 11.026], [8.94, 0.686, 1.926], [9.948, 5.337, 2.039]], "Zr": [[4.146, 2.067, 5.619], [10.078, 3.841, 4.954], [11.159, 10.403, 9.628]]}}, "run_times": ["melt and quench on the learned potential PET-MAD-S 1.6, 6 runs (96 to 103 atoms): 3,852 to 4,677 s each on 4 vCPUs (Intel Xeon).", "r²SCAN+rVV10 relaxation in VASP, 6 runs (96 to 103 atoms): 295 to 585 s each on 16 vCPUs (AMD EPYC, Intel Xeon).", "r²SCAN response to a field in VASP, 4 runs (96 to 99 atoms): 1,365 to 2,463 s each on 16 vCPUs (Intel Xeon).", "r²SCAN+rVV10 force constants in VASP, 4 runs (96 to 99 atoms): 456 to 862 s each on 16 vCPUs (AMD EPYC, Intel Xeon).", "r²SCAN+rVV10 elastic constants in VASP, 6 runs (96 to 103 atoms): 795 to 2,155 s each on 16 vCPUs (AMD EPYC, Intel Xeon).", "HSE06 levels in VASP, 4 runs (96 to 99 atoms): 229 to 238 s each on 16 vCPUs (AMD EPYC, Intel Xeon).", "r²SCAN optical spectrum in VASP, 4 runs (96 to 99 atoms): 619 to 1,046 s each on 16 vCPUs (AMD EPYC, Intel Xeon).", "r²SCAN response to a field in VASP (again, by damped steps, as the Born charges had missed their sum rule) (99 atoms): 2,760 s on 16 vCPUs (Intel Xeon)."]}